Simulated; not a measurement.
{"material": "amorphous SiO₂/largely crystalline HfO₂ with an oxide layer of 75% Mg and 25% La", "family": "dipole layers between amorphous silica and largely crystalline hafnia", "design": {"dopant": "La", "codopant": "Mg", "share": 75}, "added_cations_1e14_per_cm2": {"La": 1.81, "Mg": 5.44}, "method": "Learned potentials made this structure. NEP89 quenched the two films, and PET-MAD relaxed them, and then, with every mass set to 25 u, melted the middle of the stack at 5000 K, held it at 3200 K for 4.5 ps, cooled it to 1400 K in 9 ps and then to 100 K, and relaxed it. r²SCAN at 500 eV (PAW, Γ point, dipole correction) then relaxed it for up to 12 steps, towards 0.12 eV/Å. Atoms tagged 0 stayed where the potentials put them, and those tagged 2 moved as one body. The undoped stacks' and crystalline oxides' values were calculated beforehand in the DFT code, with the same PAW files. A threshold shift is the vacuum step of a blank, which is the same stack with a layer of HfO₂, less this stack's.", "check_against_measurements": "This method missed its check: for six elements, differences between mean shifts were 0.32 V off, where 0.25 was allowed and predicting no change gives 0.44. That supports a large change's direction, and not its size. The other quantities are unchecked.", "limits": "There is no silicon channel, gate metal or fixed charge, and the layer was put at the interface by hand. The potentials have no explicit long-range electrostatics. PET-MAD's energies favour large dipoles more than r²SCAN's do, so it probably exaggerates differences between layers. The slab's free faces can set its gap. The melt's height is fixed by an assumed volume for each oxide, which the added thickness mostly repeats.", "note": "This is one small glass. Its step scatters from glass to glass by 0.6 to 1.2 V, depending on the layer, so only the mean of many is a prediction. A state's shares are as the DFT code divides it among the atoms, and another division would give other shares.", "zero_of_the_shifts": "The blank only adds HfO₂ to HfO₂, which should shift nothing, yet its vacuum step lies 0.26 ± 0.05 V from that of the stack with no layer, for an unknown cause. So the zero of these shifts is unsure by about that much, and those from the blank were mostly more negative than the measured ones.", "threshold_shift_of_all_cells_V": {"mean": -0.414, "standard_error": 0.083, "cells": 127, "mean_from_the_stack_with_no_layer": -0.152}, "r2SCAN": {"vacuum_step_hafnia_less_silica_eV": -1.137, "slab_gap_eV": 4.555, "highest_filled_state_shares": {"O": 0.95, "Si": 0.02, "Hf": 0.02, "Mg": 0.02, "La": 0.0}, "lowest_empty_state_shares": {"O": 0.39, "Si": 0.0, "Hf": 0.61, "Mg": 0.0, "La": 0.0}, "threshold_shift_V": -0.523, "largest_force_left_eV_per_angstrom": 0.357, "dopants": {"La": {"effective_coordination_number": 4.19, "oxygen_bond_angstrom": 2.366, "share_of_its_oxygens_on_Si": 0.44, "share_of_its_oxygens_on_Hf": 0.56}, "Mg": {"effective_coordination_number": 4.18, "oxygen_bond_angstrom": 2.024, "share_of_its_oxygens_on_Si": 0.67, "share_of_its_oxygens_on_Hf": 0.44}}, "Si_O_Si_bridges": 42, "oxygens_on_one_Si": 12, "O_O_bonds": 0}, "structure_from_the_learned_potentials": {"cell_angstrom": [10.5, 10.5, 28.0], "elements": "O O O O O O Si O O O O Si O Si O O O O O O Si Si O O O Si O O Si Si O O Si O O O Si Si O O O Si O Si O Si O O O O O Si Si Si O O Si Si O Si O Si O Si O O O Si O O O Si O Hf Hf O O Hf O Hf Hf O O Hf O O Hf O O O O O Hf Hf Hf O O O O O O Hf O Hf O O O Hf O Hf O Hf Hf Hf O O Hf O O O O O O Hf O O O O O O O O Hf O O O Hf Hf O O Hf Hf O O Mg O Mg La Mg O O O O Mg O O O Mg O La Mg", "tags": "01110010100100101010101110010100001011001011010001100111001001001101110112221122112222222111111122212222122211122111112121111222112112212122211111111111111111111", "positions_angstrom": [[5.513, 0.102, 5.327], [9.454, 0.738, 9.522], [0.484, 3.188, 13.009], [6.151, 7.148, 10.133], [1.048, 9.253, 6.09], [4.401, 6.578, 8.215], [4.373, 3.463, 9.441], [0.268, 1.223, 5.285], [8.099, 1.284, 11.74], [9.171, 1.807, 7.272], [7.974, 6.078, 5.157], [3.534, 7.927, 14.964], [6.774, 4.021, 6.136], [9.333, 6.546, 7.899], [8.957, 9.357, 11.039], [2.059, 8.61, 8.404], [1.218, 9.08, 10.856], [5.366, 3.629, 8.217], [9.217, 6.469, 9.534], [2.837, 3.448, 8.777], [5.023, 7.709, 9.157], [8.251, 4.642, 5.936], [4.596, 4.582, 10.585], [9.487, 4.864, 11.742], [3.652, 0.917, 12.526], [6.03, 10.327, 8.341], [4.247, 4.987, 6.173], [6.782, 0.062, 9.776], [10.263, 1.562, 8.424], [2.466, 9.096, 9.869], [8.074, 7.434, 7.344], [4.642, 2.486, 5.918], [9.298, 1.867, 5.652], [9.106, 3.44, 5.214], [10.229, 7.309, 11.807], [2.879, 0.58, 5.826], [8.263, 0.25, 10.533], [0.555, 4.611, 12.229], [4.71, 0.629, 7.8], [7.489, 8.835, 5.23], [3.399, 8.249, 13.362], [4.408, 0.924, 6.21], [6.483, 3.884, 12.505], [3.41, 1.278, 10.977], [7.22, 0.104, 7.287], [5.1, 4.577, 12.156], [5.75, 8.758, 8.104], [9.016, 5.047, 7.325], [2.831, 7.26, 6.27], [4.622, 2.081, 10.264], [3.086, 0.078, 9.968], [1.318, 0.357, 6.206], [1.547, 7.996, 6.996], [1.634, 3.36, 9.879], [1.167, 5.608, 13.323], [1.393, 4.676, 10.809], [7.268, 7.373, 5.911], [4.265, 6.544, 6.593], [7.733, 6.641, 11.988], [5.257, 3.793, 6.605], [1.049, 0.831, 7.743], [6.264, 7.313, 11.744], [5.643, 7.14, 5.951], [7.098, 10.354, 5.675], [3.796, 4.2, 13.082], [3.823, 8.212, 10.187], [0.276, 7.023, 7.279], [10.363, 8.939, 11.792], [5.19, 6.227, 12.447], [0.29, 2.93, 9.129], [8.124, 0.929, 5.013], [9.104, 6.377, 11.157], [7.468, 2.262, 17.108], [0.421, 1.9, 22.556], [0.421, 7.155, 22.554], [5.674, 3.053, 22.978], [5.767, 2.015, 19.012], [5.77, 3.469, 17.415], [9.175, 8.305, 22.979], [9.172, 9.74, 21.45], [0.354, 0.895, 18.774], [0.803, 7.613, 18.012], [2.166, 8.303, 22.98], [7.421, 7.156, 22.559], [7.42, 0.651, 20.97], [3.92, 0.651, 20.967], [2.171, 4.489, 21.457], [5.672, 8.304, 22.987], [9.172, 5.862, 22.928], [5.692, 4.691, 19.225], [4.967, 8.323, 15.627], [7.221, 7.39, 17.177], [5.56, 8.715, 17.619], [2.156, 8.999, 17.586], [7.437, 0.847, 18.787], [9.209, 4.644, 19.254], [7.424, 3.377, 21.163], [3.921, 5.902, 20.972], [0.424, 5.894, 20.975], [0.398, 2.302, 17.2], [0.423, 3.368, 21.165], [3.92, 7.153, 22.559], [5.668, 0.613, 22.924], [2.17, 9.738, 21.449], [3.889, 4.792, 17.285], [0.421, 8.618, 21.156], [2.174, 5.86, 22.929], [5.673, 4.493, 21.453], [0.486, 4.835, 17.155], [4.002, 0.986, 18.836], [2.157, 4.935, 19.254], [5.671, 9.741, 21.455], [9.175, 4.491, 21.456], [7.371, 6.14, 18.882], [0.285, 10.023, 17.155], [9.076, 7.195, 18.988], [2.209, 3.397, 17.428], [5.657, 9.994, 19.318], [2.169, 3.05, 22.985], [5.862, 4.285, 15.515], [3.922, 3.376, 21.168], [3.286, 6.338, 14.983], [4.022, 2.336, 17.222], [4.025, 5.969, 18.88], [7.548, 4.84, 17.364], [9.17, 0.61, 22.923], [3.922, 8.624, 21.17], [0.42, 0.644, 20.971], [7.385, 9.875, 17.377], [9.209, 9.994, 19.29], [7.42, 5.903, 20.975], [2.175, 2.036, 18.97], [9.101, 8.635, 17.539], [9.172, 3.052, 22.982], [5.669, 5.862, 22.927], [3.571, 7.614, 17.91], [7.422, 1.907, 22.552], [0.309, 5.939, 18.857], [7.42, 8.625, 21.168], [2.17, 0.608, 22.921], [3.92, 1.903, 22.553], [9.168, 3.427, 17.43], [2.088, 10.04, 19.321], [9.129, 4.15, 15.258], [0.608, 4.599, 15.07], [2.263, 3.463, 15.324], [0.328, 8.956, 14.951], [8.391, 2.902, 13.174], [3.017, 6.291, 13.033], [9.145, 2.009, 18.988], [9.431, 7.858, 15.739], [3.955, 10.115, 17.393], [2.118, 2.281, 11.026], [2.444, 2.682, 13.426], [0.063, 9.606, 13.204], [5.68, 7.249, 19.111], [6.092, 8.757, 12.323], [3.962, 4.578, 15.211], [2.209, 8.722, 15.562], [7.509, 5.998, 15.334], [4.512, 9.652, 12.764]]}, "structure_after_r2SCAN": {"cell_angstrom": [10.5, 10.5, 28.0], "elements": "O O O O O O Si O O O O Si O Si O O O O O O Si Si O O O Si O O Si Si O O Si O O O Si Si O O O Si O Si O Si O O O O O Si Si Si O O Si Si O Si O Si O Si O O O Si O O O Si O Hf Hf O O Hf O Hf Hf O O Hf O O Hf O O O O O Hf Hf Hf O O O O O O Hf O Hf O O O Hf O Hf O Hf Hf Hf O O Hf O O O O O O Hf O O O O O O O O Hf O O O Hf Hf O O Hf Hf O O Mg O Mg La Mg O O O O Mg O O O Mg O La Mg", "tags": "01110010100100101010101110010100001011001011010001100111001001001101110112221122112222222111111122212222122211122111112121111222112112212122211111111111111111111", "positions_angstrom": [[5.513, 0.102, 5.327], [9.444, 0.744, 9.522], [0.454, 3.197, 12.899], [6.182, 7.176, 10.115], [1.048, 9.253, 6.09], [4.401, 6.578, 8.215], [4.371, 3.459, 9.436], [0.268, 1.223, 5.285], [8.057, 1.13, 11.742], [9.171, 1.807, 7.272], [7.974, 6.078, 5.157], [3.392, 8.064, 14.626], [6.774, 4.021, 6.136], [9.333, 6.546, 7.899], [8.916, 9.251, 10.871], [2.059, 8.61, 8.404], [1.174, 9.068, 10.769], [5.366, 3.629, 8.217], [9.223, 6.491, 9.527], [2.837, 3.448, 8.777], [5.026, 7.708, 9.152], [8.251, 4.642, 5.936], [4.627, 4.619, 10.528], [9.49, 4.89, 11.673], [3.715, 0.945, 12.572], [6.03, 10.327, 8.341], [4.247, 4.987, 6.173], [6.754, 0.069, 9.765], [10.263, 1.562, 8.424], [2.489, 9.07, 9.877], [8.074, 7.434, 7.344], [4.642, 2.486, 5.918], [9.298, 1.867, 5.652], [9.106, 3.44, 5.214], [10.218, 7.332, 11.826], [2.879, 0.58, 5.826], [8.24, 0.184, 10.48], [0.555, 4.628, 12.143], [4.71, 0.629, 7.8], [7.489, 8.835, 5.23], [3.253, 8.342, 13.021], [4.408, 0.924, 6.21], [6.512, 3.937, 12.447], [3.462, 1.239, 11.011], [7.22, 0.104, 7.287], [5.113, 4.597, 12.098], [5.75, 8.758, 8.104], [9.016, 5.047, 7.325], [2.831, 7.26, 6.27], [4.631, 2.092, 10.274], [3.135, 0.037, 10.009], [1.318, 0.357, 6.206], [1.547, 7.996, 6.996], [1.652, 3.321, 9.876], [1.175, 5.62, 13.23], [1.426, 4.671, 10.754], [7.268, 7.373, 5.911], [4.265, 6.544, 6.593], [7.732, 6.656, 11.992], [5.257, 3.793, 6.605], [1.049, 0.831, 7.743], [6.269, 7.351, 11.723], [5.643, 7.14, 5.951], [7.098, 10.354, 5.675], [3.773, 4.209, 12.952], [3.809, 8.142, 10.166], [0.276, 7.023, 7.279], [10.322, 8.959, 11.679], [5.206, 6.246, 12.408], [0.29, 2.912, 9.15], [8.124, 0.929, 5.013], [9.098, 6.412, 11.146], [7.304, 2.324, 16.879], [0.251, 1.922, 22.252], [0.252, 7.177, 22.251], [5.504, 3.075, 22.674], [5.615, 2.08, 18.788], [5.612, 3.532, 17.193], [9.005, 8.326, 22.675], [9.002, 9.762, 21.147], [0.2, 0.882, 18.482], [1.116, 7.501, 18.051], [1.996, 8.324, 22.677], [7.251, 7.178, 22.256], [7.251, 0.672, 20.666], [3.751, 0.672, 20.664], [2.002, 4.511, 21.154], [5.502, 8.326, 22.683], [9.002, 5.884, 22.624], [5.507, 4.792, 18.93], [4.776, 8.836, 15.091], [6.977, 7.458, 16.808], [5.385, 8.813, 17.274], [2.068, 9.017, 17.293], [7.271, 0.909, 18.507], [9.021, 4.67, 18.993], [7.255, 3.399, 20.859], [3.752, 5.924, 20.669], [0.255, 5.915, 20.671], [0.237, 2.288, 16.93], [0.253, 3.389, 20.862], [3.751, 7.175, 22.255], [5.499, 0.634, 22.621], [2.001, 9.76, 21.146], [3.726, 4.854, 17.035], [0.252, 8.639, 20.852], [2.004, 5.882, 22.625], [5.503, 4.515, 21.15], [0.325, 4.835, 16.898], [3.841, 1.043, 18.577], [2.016, 4.881, 18.982], [5.501, 9.763, 21.151], [9.005, 4.513, 21.153], [7.206, 6.221, 18.58], [0.139, 9.928, 16.883], [8.977, 7.22, 18.506], [2.063, 3.431, 17.22], [5.514, 10.032, 18.991], [2.0, 3.071, 22.682], [5.707, 4.305, 15.3], [3.752, 3.398, 20.865], [3.419, 6.47, 14.724], [3.88, 2.397, 17.002], [3.843, 6.088, 18.564], [7.409, 4.892, 17.101], [9.0, 0.632, 22.619], [3.752, 8.646, 20.866], [0.251, 0.665, 20.667], [7.202, 10.002, 16.999], [9.003, 10.004, 18.967], [7.25, 5.925, 20.671], [1.998, 2.043, 18.716], [8.809, 8.734, 17.172], [9.002, 3.074, 22.679], [5.5, 5.884, 22.624], [3.618, 7.666, 17.346], [7.252, 1.928, 22.248], [0.18, 5.937, 18.591], [7.251, 8.646, 20.864], [2.0, 0.63, 22.618], [3.751, 1.924, 22.25], [9.015, 3.458, 17.204], [1.942, 10.066, 19.022], [9.003, 4.127, 15.038], [0.488, 4.56, 14.87], [2.162, 3.498, 15.142], [0.177, 8.991, 14.734], [8.418, 2.828, 13.022], [3.012, 6.353, 12.777], [9.001, 2.024, 18.731], [9.312, 7.86, 15.486], [3.779, 10.212, 17.111], [2.145, 2.24, 11.018], [2.44, 2.652, 13.302], [-0.053, 9.748, 13.034], [5.528, 7.337, 18.825], [6.126, 8.779, 12.333], [3.818, 4.649, 15.004], [2.022, 8.711, 15.275], [7.347, 5.937, 14.991], [4.67, 9.7, 13.117]]}, "run_times": ["melt and quench of 2 cells with the learned potential PET-MAD, 64 runs (161 atoms): 1,964 to 5,217 s each on 4 vCPUs (AMD EPYC, Intel Xeon).", "r²SCAN relaxation, 127 runs (161 atoms): 102 to 968 s each on 16 vCPUs (AMD EPYC, Intel Xeon).", "HSE06 single point, 4 runs (161 atoms): 380 to 702 s each on 16 vCPUs (AMD EPYC, Intel Xeon)."]}